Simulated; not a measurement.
{"formula": "Na3CePa2Se6", "space_group": "C2/m", "property": "orbital make-up of the electronic states", "method": {"name": "r²SCAN+rVV10, with Löwdin's projections of the states", "program": "our DFT code", "known_error": "In our tests on 61 crystals, our DFT code and VASP agreed within 0.05 eV on a centre and 1 point on a share nine times in ten, but another choice of orbitals often changes a share by 10 to 60% of itself, and typically moves a centre by 0.1 eV, or by 0.3 for an early metal's d and 0.7 for a metal's p."}, "notes": ["Our DFT code projects the states on free atoms' orbitals, made orthogonal by Löwdin's method, and our own script averages over energy, so counts and shares are approximate.", "A shell's centre is the mean energy of the middle 80% of its filled states, over all its element's atoms, and its marks are the means around their 10% and 90% points. Its count includes its share of the bonds, so a formally empty shell has one too.", "Energies are from the Fermi level, and states are counted down to −12 eV, or −17 for Ce 5d, Pa 6d and Se 4p. A shell may have gaps between its marks, so its centre is a mean and needn't be a level. Weight in a distant band can pull a mark far out, and the centre too.", "In reality the 5f states of Pa are much changed by spin–orbit coupling and by correlation, which are left out, so their figures are only a rough guide.", "Densities of states are of both spins, and are converged to about 5%, except beside narrow peaks and in dips. Those at the Fermi level are averaged over about 0.1 eV, so beside a steep edge they take in its tail.", "The rest of the states lies in shells that aren't named, such as most elements' outer s, or in no orbital, as between the atoms. Most metals' empty p shells aren't projected on, so their neighbours' counts and shares take in part of that weight.", "The d shells of Ce and Pa are wide enough to take in part of the neighbours' states, so their weight in the filled states and at the Fermi level can be too high.", "These states are calculated without spin–orbit coupling, which would split Ce 4f and Se 4p.", "The remaining notes are on the crystal's structure and ground state.", "Few compounds of Pa have been made, so a missing competing phase is likelier than usual.", "r²SCAN leaves the 4f electron of trivalent Ce at the Fermi level, which can make an insulator a metal. A partly filled 4f shell has several states in r²SCAN, and a calculation can end in one that is up to 0.1 eV per atom above the lowest.", "A partly filled 5f shell has several states in r²SCAN, and a calculation can end in one that is up to 0.1 eV per atom above the lowest, with another gap and another ranking of the magnetic orders.", "r²SCAN puts the filled 5f levels of protactinium too high and the empty ones too low, which can close a gap.", "r²SCAN+rVV10 can give a metal moments that are too large, or that the real one lacks, and can choose the wrong order."], "caution": "The crystal's structure or ground state is in some doubt; see the notes after the results.", "structure": {"cell": {"a": 7.216, "b": 12.514, "c": 7.387, "beta": 109.03}, "sites": [["Na", "2a", 0, 0, 0], ["Na", "4g", 0, 0.3349, 0], ["Ce", "2d", 0, 0.5, 0.5], ["Pa", "4h", 0, 0.1648, 0.5], ["Se", "4i", 0.2423, 0, 0.7457], ["Se", "8j", 0.2496, 0.1711, 0.2583]], "relaxed_in": "r²SCAN+rVV10", "starting_structure": "a calculated one from the Alexandria database"}, "values": {"filled_shells": {"Ce 5d": {"electrons_per_atom": 1.8, "centre_eV": null, "lower_mark_eV": null, "upper_mark_eV": -1.1}, "Ce 4f": {"electrons_per_atom": 1.2, "centre_eV": -0.72, "lower_mark_eV": -2.5, "upper_mark_eV": -0.3}, "Pa 6d": {"electrons_per_atom": 2.4, "centre_eV": null, "lower_mark_eV": null, "upper_mark_eV": -1.0}, "Pa 5f": {"electrons_per_atom": 1.9, "centre_eV": -1.02, "lower_mark_eV": -3.6, "upper_mark_eV": -0.1}, "Se 4p": {"electrons_per_atom": 4.6, "centre_eV": -3.9, "lower_mark_eV": -5.0, "upper_mark_eV": -3.0}}, "states_at_the_fermi_level_per_eV_per_atom": 0.31, "mean_states_per_eV_per_atom_in_ranges_from_the_fermi_level": {"−1.5 to 0 eV": 0.28, "−0.3 to 0 eV": 0.58, "0 to 0.3 eV": 0.76, "0 to 1.5 eV": 1.82}, "shares_at_the_fermi_level_percent": {"Pa 5f": 49, "Ce 4f": 19, "Pa 6d": 19, "Ce 5d": 7, "Se 4p": 4, "the rest": 3}, "states_at_the_fermi_level_per_eV_per_atom_of_its_element": {"Ce 5d": 0.26, "Ce 4f": 0.69, "Pa 6d": 0.35, "Pa 5f": 0.91, "Se 4p": 0.026}}, "ground_state": {"method": "r²SCAN+rVV10", "program": "our DFT code", "energy_above_hull_meV_per_atom": 39, "magnetic_order": "antiferromagnetic"}, "notes_on_the_results": {"notes": ["Part of Ce 5d lies far down, among the s bands, which pull its lower mark down to −11.4 eV, and can pull its centre too, which comes out at −4.36 eV, so neither is given as a value.", "Part of Pa 6d lies far down, among the s bands, which pull its lower mark down to −12.9 eV, and can pull its centre too, which comes out at −4.79 eV, so neither is given as a value.", "Within 1.5 eV of the Fermi level the density of states, per eV and atom and averaged over about 0.1 eV, is highest (3.91) at +1.35 eV. Unaveraged, it is under 0.002, as in a gap or a very light band, from about −2.74 to −0.74 eV.", "The remaining notes are on the crystal's structure and ground state.", "The ground state's moments on protactinium are the spins alone, without the orbital moments that spin–orbit coupling brings. The real moments on protactinium, and their order, may be quite different, or they may vanish.", "Spin–orbit coupling takes the ground state's density of states at the Fermi level from 0.31 to 0.38 per eV per atom."]}, "run_times": {"this_property": ["Our DFT code, r²SCAN+rVV10 single point with density of states (24 atoms, 108 k-points, 605-point k-mesh for the density of states, spin-polarised): 22 min on 16 vCPUs (Intel Xeon)."]}}